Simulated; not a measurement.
{"material": "Fm-3m ZrN(100) on Fm-3m TaC(100)", "family": "joints between two conductors", "design": {"substrate": "TaC", "film": "ZrN", "fit": 1}, "method": "One abrupt interface between two stoichiometric slabs in vacuum, at 0 K, with the film strained to the substrate. Indices are on the axes of each space group's standard setting. Each crystal was relaxed beforehand in r²SCAN+rVV10 in VASP. The learned potential PET-MAD ranked its faces and endings, and with D3 chose the arrangement, and but for magnetic metals and some other magnets set the film's thinning and inner displacements and each slab's far face, which DFT holds as they are. r²SCAN+rVV10 in our DFT code (PAW, 480 eV, dipole correction) relaxed up to 6 Å on each side of the interface, and the same atoms of each slab alone, for up to three pairs of endings. The values are those of the pair with the highest work of separation less the cost of its two cuts, which is the potential's less what the bare slabs gain in DFT.", "check_against_measurements": {"summary": "The works were compared with published values for 30 pairs. The 6 pairs of solid elements, whose values rest on estimated surface energies, were 0.27 J/m² off (root mean square), but the 24 of a metal on a carbide, nitride or boride, mostly measured as liquid drops and then raised by 28% (the median by which the solid metals' calculated surface energies exceed their liquids' measured surface tensions), were 1.3 J/m² too high on average, and their differences hardly beat predicting none (1.15 against 1.26 J/m²). The work functions of 41 faces, nearly all of elements, were 0.31 eV off, and 0.11 eV too low on average. Works between other compounds, and the distance, are unchecked. About a fifth of the library was added after this comparison: most of its magnets, ordered alloys and semimetals, every crystal of over 24 atoms, and those with Pr, Nd or a noble gas.", "properties": {"work of separation": {"bar": "missed, with an error in a change of 1.18 J/m², against a bar of 0.45 and 1.44 for predicting no change", "least_change_taken_as_resolved": "1.45 J/m²"}, "contact potential": {"bar": "missed, with an error in a change of 0.41 eV, against a bar of 0.30 and 0.82 for predicting no change", "least_change_taken_as_resolved": "0.45 eV"}}}, "warnings": ["Nothing tests how far the two crystals would react in time, or whether this interface could be grown. Other faces, endings or oxygen contents can give very different values."], "substrate": {"formula": "TaC", "space_group": "Fm-3m", "lattice_lengths_A": [4.455, 4.455, 4.455], "face": "(100)", "cells_in_the_ending": 1, "outer_planes_before_relaxing": "TaC, TaC at 2.2 Å", "on_the_relaxed_bare_face": "each element's outermost atom lies at a depth of 0.0 Å for C and 0.2 Å for Ta", "bare_work_function_eV": 3.63}, "film": {"formula": "ZrN", "space_group": "Fm-3m", "lattice_lengths_A": [4.58, 4.58, 4.58], "face": "(100)", "cells_in_the_ending": 1, "outer_planes_before_relaxing": "ZrN, ZrN at 2.3 Å", "on_the_relaxed_bare_face": "each element's outermost atom lies at a depth of 0.0 Å for N and 0.2 Å for Zr", "note": "The lattice lengths are the unstrained crystal's, and the bare levels the strained film's.", "bare_work_function_eV": 2.09}, "fit": "1 cell of ZrN(100) on 1 of TaC(100), with [01-1] along [011], in 9.9 Å² and 24 atoms; the film is strained by −2.7% and −2.7% in the plane and +1.0% along its normal", "values": {"work_of_separation_J_per_m2": 3.65, "shortest_distance_across_A": 2.24, "contact_potential_eV": -1.54}, "standard_errors": {}, "definitions": {"work_of_separation_J_per_m2": "The energy to part the interface into two relaxed slabs, with the film still strained.", "shortest_distance_across_A": "The shortest distance between an atom of the substrate and one of the film.", "contact_potential_eV": "The film's work function less the substrate's, on the bare faces that join."}, "search": ["the learned potential PET-MAD, with D3's dispersion, relaxed 32 placings, and has a work of separation of 3.30 J/m² for this one", "TaC ends, before relaxing and in one cell of its face, in TaC, TaC at 2.2 Å", "ZrN ends, before relaxing and in one cell of its face, in ZrN, ZrN at 2.3 Å"], "other_endings": [], "bonding": "shortest distance across 2.24 Å (Zr–C, the film's atom first); contacts within 1.17 times their covalent radii and 0.7 Å of both atoms' shortest: Zr–C 10.1 per nm² at 2.24 Å, N–Ta 10.1 per nm² at 2.37 Å", "structure": {"cell_A": [[3.15, 0.0, 0.0], [0.0, 3.15, 0.0], [0.0, 0.0, 38.4]], "symbols": "Ta C Ta C Ta C Ta C Ta C Ta C Zr N Zr N Zr N Zr N Zr N Zr N", "substrate_atoms": 12, "positions_from_the_learned_potential_A": [[1.58, 1.58, 6.84], [0.0, 0.0, 6.61], [0.0, 3.15, 8.97], [1.58, 1.58, 8.89], [1.58, 1.58, 11.14], [3.15, -0.0, 11.14], [0.0, 0.0, 13.36], [1.57, 1.58, 13.37], [1.58, 1.58, 15.63], [0.0, 0.0, 15.58], [3.15, 3.15, 17.76], [1.57, 1.58, 17.82], [0.0, 0.0, 31.56], [1.58, 1.58, 31.79], [1.58, 1.58, 29.35], [0.0, 0.0, 29.38], [0.0, 0.0, 27.05], [1.58, 1.58, 27.05], [1.58, 1.58, 24.74], [0.0, 0.0, 24.74], [0.0, 0.0, 22.46], [1.58, 1.58, 22.41], [1.58, 1.58, 20.08], [0.0, 0.0, 20.11]], "relaxed_positions_A": [[1.58, 1.58, 6.84], [0.0, 0.0, 6.61], [0.0, 3.15, 8.97], [1.58, 1.58, 8.89], [1.58, 1.58, 11.14], [3.15, 0.0, 11.14], [-0.0, -0.0, 13.39], [1.58, 1.58, 13.35], [1.58, 1.58, 15.59], [0.0, -0.0, 15.56], [3.15, 3.15, 17.72], [1.58, 1.58, 17.81], [0.0, 0.0, 31.53], [1.58, 1.58, 31.76], [1.57, 1.57, 29.32], [0.0, -0.0, 29.36], [0.0, 0.0, 27.03], [1.58, 1.58, 27.03], [1.58, 1.58, 24.71], [0.0, 0.0, 24.71], [0.0, 0.0, 22.43], [1.58, 1.58, 22.39], [1.58, 1.58, 20.04], [0.0, 0.0, 20.09]], "largest_force_eV_per_A": 0.029}, "run_times": ["structure search with the learned potential PET-MAD and D3 (24 atoms): 56 s on 16 vCPUs (AMD EPYC).", "r²SCAN+rVV10 relaxation of a slab in our DFT code, 3 runs (12 to 24 atoms): 13 to 46 s each on 16 vCPUs (AMD EPYC).", "r²SCAN+rVV10 single point of a slab in our DFT code, 3 runs (12 to 24 atoms): 12 to 18 s each on 16 vCPUs (AMD EPYC)."]}